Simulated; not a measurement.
{"formula": "Sr2Au4Ga3Bi", "space_group": "P-4m2", "property": "Bader charges", "method": {"name": "r²SCAN, with Bader's analysis of the density", "program": "our DFT code", "known_error": "In our tests on over 100 crystals, our DFT code's and VASP's mean charges of an element differed by 0.01 e in the median, and by about 0.3 e at most, in perchlorates, where our DFT code's match a calculation with all the electrons."}, "notes": ["Sites are numbered by element in the order of the structure's list, and are given only where an element's atoms differ by 0.05 e or more.", "A Bader charge is not an oxidation state: in a salt it's usually smaller, and in an alloy it also counts how the atoms share the space.", "Our own script averages the atoms' charges, and gives any maximum of the density on a bond between two like atoms of a non-metal or metalloid to those atoms.", "Electrons between the atoms, as in an electride, count as an atom's unless the density has a maximum there.", "The values leave out spin–orbit coupling."], "structure": {"cell": {"a": 4.57, "c": 11.044}, "sites": [["Sr", "2g", 0, 0.5, 0.2362], ["Au", "1a", 0, 0, 0], ["Au", "1b", 0.5, 0.5, 0], ["Au", "2g", 0, 0.5, 0.6587], ["Ga", "1c", 0.5, 0.5, 0.5], ["Ga", "2g", 0, 0.5, 0.8861], ["Bi", "1d", 0, 0, 0.5]], "relaxed_in": "r²SCAN", "starting_structure": "a calculated one from the Alexandria database"}, "values": {"mean_charges_e": {"Sr": 1.46, "Au": -0.99, "Ga": 0.32, "Bi": 0.07}, "charges_of_unlike_sites_e": {"Au1": -0.91, "Au2": -0.9, "Au3": -1.07, "Ga1": 0.12, "Ga2": 0.42}, "mean_basin_volumes_Å3": {"Sr": 19.5, "Au": 27.7, "Ga": 17.7, "Bi": 28.0}}, "ground_state": {"method": "r²SCAN", "program": "our DFT code", "energy_above_hull_meV_per_atom": 46, "magnetic_order": "none"}, "run_times": {"this_property": ["Our DFT code, r²SCAN single point with Bader charges (10 atoms, 384 k-points): 40 s on 4 vCPUs (AMD EPYC)."]}}